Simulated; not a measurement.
{"formula": "TlGaAl2Cl8", "space_group": "P-3m1", "property": "relaxed structure and formation energy", "method": {"name": "r²SCAN+rVV10", "program": "our DFT code"}, "notes": ["A learned potential took the relaxation's first steps, and DFT finished it. No distortion of lower symmetry was looked for, except any that an order of spins or orbitals brings, so the crystal may be unstable against one.", "The values with spin–orbit coupling rest on a further run, with no atom moved. All the others leave it out. In our tests on six compounds, our DFT code and VASP differed by 0.01 eV per atom on average in the coupling's effect on the formation energy.", "The hull is built from a list of measured and predicted phases of these elements, in the same method. Most of those were relaxed by a learned potential and then loosely by DFT, which in a few left the potential's cell as it was.", "Without spin–orbit coupling, which lowers free atoms of Tl, Pb, Bi and Po, the cohesive energy is too high.", "A label such as Cl1 counts that element's sites, in the structure's order.", "Our list of phases has no other structure of this formula, so none was compared.", "Without spin–orbit coupling, the gap in r²SCAN+rVV10 of a halide of Tl or Pb is typically about 10% too narrow."], "structure": {"cell": {"a": 7.055, "c": 9.366}, "sites": [["Tl", "1a", 0, 0, 0], ["Ga", "1b", 0, 0, 0.5], ["Al", "2d", "1/3", "2/3", 0.187], ["Cl", "2d", "1/3", "2/3", 0.9603], ["Cl", "6i", 0.1687, 0.8313, 0.2688]], "relaxed_in": "r²SCAN+rVV10", "before_relaxation": {"source": "a calculated one from the Alexandria database", "space_group": "P-3m1", "cell": {"a": 7.268, "c": 9.574}, "sites": [["Tl", "1a", 0, 0, 0], ["Ga", "1b", 0, 0, 0.5], ["Al", "2d", "1/3", "2/3", 0.1961], ["Cl", "2d", "1/3", "2/3", 0.9734], ["Cl", "6i", 0.1713, 0.8287, 0.274]]}}, "values": {"formation_energy_eV_per_atom": -1.552, "energy_above_hull_meV_per_atom": 76, "cohesive_energy_eV_per_atom": 3.5, "band_gap_eV": 4.65, "gap_is_direct": false, "least_direct_gap_eV": 4.74, "density_g_per_cm3": 2.52, "volume_Å3_per_atom": 33.64, "magnetic_order": "none", "formation_energy_with_spin_orbit_eV_per_atom": -1.536, "band_gap_with_spin_orbit_eV": 4.57, "least_direct_gap_with_spin_orbit_eV": 4.6, "dimensions_of_bonding": 3, "is_polar": false, "nearest_neighbours_Å": {"Al–Cl": 2.12, "Ga–Cl": 2.99, "Tl–Cl": 3.25}, "neighbours": {"Tl": "6 Cl at 3.25 Å", "Ga": "6 Cl at 2.99 Å", "Al": "4 Cl (1 at 2.12 and 3 at 2.15 Å) [AlCl₄ tetrahedron]", "Cl1": "1 Al at 2.12 Å", "Cl2": "1 Al at 2.15 Å, 1 Ga at 2.99 Å and 1 Tl at 3.25 Å"}, "lowest_mixture_of_other_formulas": [{"formula": "TlAlCl4", "space_group": "P2_1/c", "share_of_atoms": 0.5, "formation_energy_eV_per_atom": -1.705, "structure_is_by_analogy": true}, {"formula": "AlCl3", "space_group": "C2/m", "share_of_atoms": 0.333, "formation_energy_eV_per_atom": -1.856, "structure_is_from": "the Materials Project"}, {"formula": "GaCl2", "space_group": "C2/m", "share_of_atoms": 0.125, "formation_energy_eV_per_atom": -1.258, "structure_is_by_analogy": true}, {"formula": "Ga", "share_of_atoms": 0.042}], "energy_above_that_mixture_meV_per_atom": 76}, "notes_on_the_results": {"notes": ["Through its 6 Cl, Tl shares faces with 2 Ga, and corners with 6 Al. Through its 6 Cl, Ga shares faces with 2 Tl, and corners with 6 Al. Through its 4 Cl, Al shares corners with 3 Tl and 3 Ga.", "The formation energy is relative to hcp Tl, α-Ga, fcc Al and Cl₂ molecules.", "The GaCl₂ in the mixture lies 30 meV per atom below a measured form, which is in space group Pnna (COD 2107309).", "No moments survive from a start with parallel spins.", "The band gap is indirect, from K to A. The least direct gap lies at M."], "on_the_method": {"known_error": "On compounds with a large volume per atom in our tests, it missed measured formation enthalpies by 0.06 eV per atom and volumes by 1.7% on average. Its competing phases and elements may have used any of our builds. Put on one zero, their energies agreed within 0.13 meV per atom in nine of ten, but about one magnetic run in fifty ended in another state."}}, "run_times": {"relaxation_and_ground_state": ["The learned potential PET-MAD, first guess at the structure, which DFT may not use (12 atoms): 9 s on 4 vCPUs (AMD EPYC).", "Our DFT code, r²SCAN+rVV10 single point, 2 runs (12 atoms): 7 s (18 k-points) and 14 s (36 k-points, spin-polarised) on 4 vCPUs (Intel Xeon).", "Our DFT code, r²SCAN+rVV10 relaxation, 2 runs (12 atoms): 5 s (36 k-points, 7 steps) and 5 s (108 k-points, 2 steps) on 16 vCPUs (AMD EPYC).", "Our DFT code, r²SCAN+rVV10 single point with band energies, 2 runs (12 atoms, 36 k-points): 14 s (bands at 12 k-points) and 26 s (bands at 25 k-points) on 4 vCPUs (Intel Xeon).", "Our DFT code, r²SCAN+rVV10+SOC single point with band energies (12 atoms, 18 k-points, bands at 8 k-points): 13 s on 16 vCPUs (Intel Xeon).", "Together these used 11 vCPU-minutes."]}}